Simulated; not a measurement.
{"formula": "MnIr2Ga8", "space_group": "C2/m", "property": "relaxed structure and formation energy", "method": {"name": "r²SCAN", "program": "dft", "known_error": "On magnetic metals in our tests, it missed measured formation enthalpies by 0.08 eV per atom and volumes by 2% on average. Its competing phases and elements may have used any of our builds. Put on one zero, their energies agreed within 0.13 meV per atom in nine of ten, but about one magnetic run in fifty ended in another state."}, "notes": ["A learned potential took the relaxation's first steps, and DFT finished it. No distortion of lower symmetry was looked for, except any that an order of spins or orbitals brings, so the crystal may be unstable against one.", "The values with spin–orbit coupling rest on a further run, with no atom moved and the spins started along c. All the others leave it out.", "The hull is built from a list of measured and predicted phases of these elements, in the same method. Most of those were relaxed by a learned potential and then loosely by DFT, which in a few left the potential's cell as it was.", "In our tests the cohesive energies of 22 transition metals missed by 0.4 eV per atom on average, and a compound carries its elements' errors in proportion.", "The states at the Fermi level are averaged over about 0.1 eV.", "A label such as Ga1 counts that element's sites, in the structure's order.", "The formation energy is relative to antiferromagnetic δ-Mn (lower in r²SCAN than its usual form), fcc Ir and α-Ga.", "Our list of phases has no other structure of this formula, so none was compared.", "r²SCAN can give a metal moments that are too large, or that the real one lacks, and can choose the wrong order."], "values": {"formation_energy_eV_per_atom": -0.245, "energy_above_hull_meV_per_atom": 102, "cohesive_energy_eV_per_atom": 3.9, "band_gap_eV": 0.0, "states_at_fermi_level_per_eV_per_atom": 0.24, "unenhanced_sommerfeld_coefficient_mJ_per_K2_per_mol_of_atoms": 0.56, "density_g_per_cm3": 8.47, "volume_Å3_per_atom": 17.78, "magnetic_order": "antiferromagnetic", "kind_of_order_is_decided_in_this_method": true, "net_moment_μB_per_formula_unit": 0.0, "formation_energy_with_spin_orbit_eV_per_atom": -0.24, "band_gap_with_spin_orbit_eV": 0.0, "states_at_fermi_level_with_spin_orbit_per_eV_per_atom": 0.22, "dimensions_of_bonding": 3, "is_polar": false, "nearest_neighbours_Å": {"Mn–Ga": 2.34, "Ir–Ga": 2.45}, "neighbours": {"Mn": "8 Ga (2 at 2.34, 4 at 2.38 and 2 at 2.93 Å)", "Ir": "8 Ga at 2.45 to 2.69 Å", "Ga1": "2 Mn at 2.34 and 2.93 Å, 1 Ir at 2.45 Å and 4 Ga (1 at 2.67, 2 at 2.88 and 1 at 2.96 Å)", "Ga2": "3 Ir (1 at 2.49, 1 at 2.56 and 1 at 2.58 Å) and 5 Ga (1 at 2.58 and 4 at 2.92 to 3.01 Å)", "Ga3": "1 Mn at 2.38 Å, 2 Ir at 2.51 and 2.69 Å and 5 Ga at 2.57 to 3.10 Å"}, "shortest_distances_of_other_pairs_Å": {"Mn–Ir": 3.28}, "lowest_mixture_of_other_formulas": [{"formula": "Ir4Ga9", "space_group": "I4_1/acd", "share_of_atoms": 0.591, "formation_energy_eV_per_atom": -0.486, "structure_is_by_analogy": true}, {"formula": "MnGa4", "space_group": "Im-3m", "share_of_atoms": 0.379, "formation_energy_eV_per_atom": -0.14, "structure_is_from": "the Materials Project"}, {"formula": "MnGa", "space_group": "P4/mmm", "share_of_atoms": 0.03, "formation_energy_eV_per_atom": -0.236, "structure_is_from": "the Materials Project"}], "energy_above_that_mixture_meV_per_atom": 102}, "structure": {"cell": {"a": 10.662, "b": 8.641, "c": 4.584, "beta": 112.15}, "sites": [["Mn", "2a", 0, 0, 0], ["Ir", "4i", 0.3164, 0, 0.0579], ["Ga", "4i", 0.1307, 0, 0.5406], ["Ga", "4i", 0.4233, 0, 0.66], ["Ga", "8j", 0.1335, 0.2219, 0.0122]], "relaxed_in": "r²SCAN", "before_relaxation": {"source": "a calculated one from the Alexandria database", "space_group": "C2/m", "cell": {"a": 10.781, "b": 8.656, "c": 4.634, "beta": 112.84}, "sites": [["Mn", "2a", 0, 0, 0], ["Ir", "4i", 0.3147, 0, 0.0572], ["Ga", "4i", 0.1275, 0, 0.5377], ["Ga", "4i", 0.4241, 0, 0.6633], ["Ga", "8j", 0.1322, 0.2205, 0.0156]]}}, "run_times": {"relaxation_and_ground_state": ["The learned potential PET-OMat, first guess at the structure, which DFT may not use (11 atoms): 12 s on 4 vCPUs (AMD EPYC).", "r²SCAN single point (11 atoms, 45 k-points, spin-polarised): 14 s on 4 vCPUs (AMD EPYC).", "r²SCAN single point, 17 runs: from 6 s (11 atoms, 288 k-points, light settings) to 42 s (22 atoms, 144 k-points, spin-polarised, light settings) on 16 vCPUs, summing to 5.7 min.", "r²SCAN relaxation, 3 runs: from 15 s (11 atoms, 245 k-points, 6 steps) to 78 s (22 atoms, 120 k-points, spin-polarised, 6 steps) on 16 vCPUs, summing to 2.0 min.", "r²SCAN single point with band energies (22 atoms, 245 k-points, bands at 183 k-points, spin-polarised): 85 s on 16 vCPUs (AMD EPYC).", "r²SCAN single point with density of states (22 atoms, 48 k-points, 384-point k-mesh for the density of states, spin-polarised): 36 s on 16 vCPUs (AMD EPYC).", "r²SCAN+SOC single point with density of states (22 atoms, 48 k-points, 384-point k-mesh for the density of states): 2.2 min on 16 vCPUs (AMD EPYC).", "Together these used 3.2 vCPU-hours."]}}